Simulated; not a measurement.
{"formula": "BaSrAuSb", "space_group": "F-43m", "property": "infrared spectrum", "method": {"name": "r²SCAN+rVV10, from the harmonic vibrations at Γ and the Born charges, with the response to a field in r²SCAN", "program": "dft", "known_error": "In our tests of r²SCAN on 200 measured infrared and Raman lines of 41 crystals, half of the frequencies were within 1.6% and nine in ten within 7%, soft ones worst, but no intensity was compared with a measurement."}, "notes": ["By symmetry, the optical modes are 3T2, seen in both Raman and infrared spectra.", "Only a few kinds of bond are examined in naming a mode's motion, so it may also stretch others.", "The lines are at their harmonic, transverse frequencies. Stability away from Γ wasn't calculated. Intensities are areas, averaged over directions and for a mole of the formula as it's written. A relative one has the largest as 100. Only the main shares of the kinetic energy are given.", "The values leave out spin–orbit coupling.", "The remaining notes are on the crystal's structure and ground state.", "Without spin–orbit coupling, a narrow gap in r²SCAN+rVV10 of a compound of Sb, Te, Hg or Tl can be too wide as well as too narrow."], "structure": {"cell": {"a": 8.028}, "sites": [["Ba", "4a", 0, 0, 0], ["Sr", "4b", 0.5, 0.5, 0.5], ["Au", "4c", 0.25, 0.25, 0.25], ["Sb", "4d", 0.75, 0.75, 0.75]], "relaxed_in": "r²SCAN+rVV10", "starting_structure": "a calculated one from the Alexandria database"}, "values": {"infrared_active_lines": 3, "strongest_line_cm-1": 109, "its_intensity_km_per_mol": 873, "total_intensity_km_per_mol": 903, "highest_polar_longitudinal_frequency_cm-1": 137, "lines": [{"frequency_cm-1": 45, "symmetry": "T2", "relative_intensity": 2, "raman_active": true, "kinetic_energy": "Au 64%"}, {"frequency_cm-1": 104, "symmetry": "T2", "relative_intensity": 1, "raman_active": true, "kinetic_energy": "Sr 59%, Ba 41%"}, {"frequency_cm-1": 109, "symmetry": "T2", "relative_intensity": 100, "raman_active": true, "kinetic_energy": "Sb 64%, Ba 21%, Sr 15%", "motion": "stretches Ba–Sb and Sr–Sb"}]}, "ground_state": {"method": "r²SCAN+rVV10", "program": "dft", "energy_above_hull_meV_per_atom": 29, "magnetic_order": "none"}, "notes_on_the_results": {"notes": ["The Born charges, as means over directions and each element's atoms, are 2.76 for Ba, 2.69 for Sr, −0.96 for Au and −4.49 for Sb. A flat surface's strongest phonon polariton, at which the permittivity is −1, lies at 136 cm⁻¹."]}, "run_times": {"this_property": ["r²SCAN+rVV10 finite-difference Γ-point phonons with their ground state (4 atoms, 6×6×6 k-mesh): 14 s on 16 vCPUs (AMD EPYC).", "r²SCAN DFPT permittivity and Born charges with their ground state (4 atoms, 6×6×6 k-mesh, 12×12×12 k-mesh for the density and further k-points of its own for the field's response): 2.0 min on 4 vCPUs (AMD EPYC).", "Together these used 12 vCPU-minutes."]}}